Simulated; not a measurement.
{"formula": "SrIn2Se2S2", "space_group": "Cccm", "property": "orbital make-up of the electronic states", "method": {"name": "r²SCAN+rVV10, with Löwdin's projections of the states", "program": "our DFT code", "known_error": "In our tests on 61 crystals, our DFT code and VASP agreed within 0.05 eV on a centre and 1 point on a share nine times in ten, but another choice of orbitals often changes a share by 10 to 60% of itself, and typically moves a centre by 0.1 eV, or by 0.3 for an early metal's d and 0.7 for a metal's p."}, "notes": ["Our DFT code projects the states on free atoms' orbitals, made orthogonal by Löwdin's method, and our own script averages over energy, so counts and shares are approximate.", "A shell's centre is the mean energy of the middle 80% of its filled states, over all its element's atoms, and its marks are the means around their 10% and 90% points. Its count includes its share of the bonds, so a formally empty shell has one too.", "Energies are from the valence-band top, and states are counted down to −17 eV. A shell may have gaps between its marks, so its centre is a mean and needn't be a level. Weight in a distant band can pull a mark far out, and the centre too.", "The shares of the highest filled and the lowest empty state are means over any states that are degenerate with them. Those within 0.3 eV can differ, since a flatter band nearby can outweigh that state.", "The rest of the states lies in shells that aren't named, such as most elements' outer s, or in no orbital, as between the atoms. At the lowest empty state it is so large that the named shells are a poor description. Most metals' empty p shells aren't projected on, so their neighbours' counts and shares take in part of that weight.", "The empty d shell of Sr is projected on for the shares, and not for the counts.", "The d shell of Sr is wide enough to take in part of the neighbours' states, so its weight in the filled states can be too high.", "These states are calculated without spin–orbit coupling, which would split In 5p and Se 4p.", "The remaining notes are on the crystal's structure and ground state.", "The gap in r²SCAN+rVV10 is typically 20 to 30% too narrow, by our tests."], "values": {"filled_shells": {"In 5s": {"electrons_per_atom": 1.0, "centre_eV": -5.57, "lower_mark_eV": -12.3, "upper_mark_eV": -3.1}, "In 5p": {"electrons_per_atom": 1.6, "centre_eV": null, "lower_mark_eV": null, "upper_mark_eV": -1.2}, "Se 4p": {"electrons_per_atom": 4.8, "centre_eV": -1.61, "lower_mark_eV": -4.2, "upper_mark_eV": -0.5}, "S 3p": {"electrons_per_atom": 4.9, "centre_eV": -1.78, "lower_mark_eV": -4.3, "upper_mark_eV": -0.5}}, "shares_within_0.3_eV_of_the_valence_band_top_percent": {"Se 4p": 48, "S 3p": 46, "Sr 4d": 2, "In 5p": 2, "the rest": 2}, "shares_within_0.3_eV_of_the_conduction_band_bottom_percent": {"In 5s": 43, "Se 4p": 17, "S 3p": 14, "Sr 4d": 7, "In 5p": 5, "the rest": 14}, "shares_of_the_highest_filled_state_percent": {"Se 4p": 48, "S 3p": 48, "In 5p": 1, "Sr 4d": 1, "the rest": 2}, "shares_of_the_lowest_empty_state_percent": {"In 5s": 30, "Se 4p": 15, "S 3p": 12, "In 5p": 2, "the rest": 42}}, "structure": {"cell": {"a": 6.661, "b": 10.644, "c": 10.784}, "sites": [["Sr", "4a", 0, 0, 0.25], ["In", "8l", 0.0028, 0.2769, 0], ["Se", "8k", 0.25, 0.25, 0.318], ["S", "8l", 0.2146, 0.0763, 0]], "relaxed_in": "r²SCAN+rVV10", "starting_structure": "a calculated one, made by putting other elements into a structure from the Materials Project or the Crystallography Open Database and relaxing it with the learned potential PET-OMat"}, "ground_state": {"method": "r²SCAN+rVV10", "program": "our DFT code", "energy_above_hull_meV_per_atom": 13, "magnetic_order": "none"}, "notes_on_the_results": {"notes": ["Part of In 5p lies far down, among the s bands, which pull its lower mark down to −12.3 eV, and can pull its centre too, which comes out at −5.30 eV, so neither is given as a value."]}, "run_times": {"this_property": ["Our DFT code, r²SCAN+rVV10 single point with density of states, 2 runs (14 atoms, 75 k-points, 600-point k-mesh for the density of states): 33 to 38 s each on 16 vCPUs (AMD EPYC).", "Of these, the runs added for the analysis of the shells (methods run: r²SCAN+rVV10) used 10 vCPU-minutes.", "Of these, the runs added for the analysis of the band edges (methods run: r²SCAN+rVV10) used 8.8 vCPU-minutes.", "A calculation may also rest on runs that weren't added for it."]}}